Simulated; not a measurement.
{"property": "binding energies and charge levels of a defect pair", "host": "4H-SiC", "formula": "SiC", "space_group": "P6_3mc", "defect": "Ga on a site of Si next to Ga on a site of Si", "symbol": "Ga_Si–Ga_Si", "method": "The defects' values and the gaps are calculated by DFT, and not measured. The main ones are the hybrid HSE06's, with r²SCAN's beside them where those were obtained. The program is the DFT code, a plane-wave PAW code, at 420 eV, with one mean-value k-point in each supercell. In every functional the cell is held at r²SCAN's lattice, and the host's sites and the distances between them are r²SCAN's. At each charge r²SCAN relaxed many starts in the small cell (sites, bonds made or broken, spins and random moves), and the best of those in the main cell. HSE06 then relaxed the best few at the charges that might be stable, with further starts where a carrier might settle on one atom. In the main cell the lowest states' energies add r²SCAN's change from that k-point to a 2×2×2 mesh. Charged cells have Kumagai and Oba's correction (Phys. Rev. B 89, 195205), by our own code, with the static permittivity. Band edges are the perfect crystal's in the same functional, a hybrid's from a coarse mesh plus r²SCAN's change to a fine one, and they aren't shifted to the measured gap. As a check of the size, r²SCAN's lowest structures were relaxed again in the large cell. There is no spin–orbit coupling, dispersion term or vibrational energy. Each run's spin is collinear and fixed. Open shells with no net spin were tried only on dangling bonds in a covalent crystal, or where some moments had turned over by themselves. Holes on separate anions were mostly tried only with parallel spins, so their net spin is undecided.", "known_error": "Against 60 measured levels of pairs, most of them in Si and none a deep one in an oxide, this method's HSE06 missed by 0.09 eV on average and by at most 0.42, so close levels or spins may be in the wrong order, and 14 of the 60 came out metastable or at or beyond a band's edge. Against 18 measured binding energies HSE06 missed by 0.21 eV on average and by at most 0.74, nearly always binding too strongly. Other functionals' values weren't checked against measurements. Levels in wide-gap oxides and nitrides are probably less sure, since they move with the share of exact exchange. The large cell moved about 95% of r²SCAN's levels and bindings by 0.09 eV or less, though it tends to move a layered host's further. Searching 61 defects again, with three times the random moves, found a lower state in HSE06 for 5 of them, by 0.2 to 0.5 eV, and at 7 of 183 stable charges.", "definitions": "The two parts are nearest neighbours of their kinds of site, and an interstitial lies beside its partner or on an atom beside it. A binding energy is the separate parts' energy less the pair's, so it's positive where they attract. At a fixed charge the parts share it in the cheapest way that their counted states allow, which may leave a hole (h⁺) or an electron (e⁻) to the crystal. At a given Fermi level each has its own stable charge, and electrons come and go at that level. A neutral defect is the lowest of its neutral state and its charged ones with their carriers given to the crystal, at the band's edge or self-trapped. Each charge has the lowest sites, shape and spin that were found for it, so a level may join states on unlike sites. Levels are thermodynamic. Stable charges, structures and unlabelled values are HSE06's. A level at or just beyond an edge is of a localised state, and may lie inside the real gap, above all where HSE06's is too narrow. Another functional's values are for the same charges, from its own valence band, and may lie outside its own gap. They're left out where no such state was obtained in it, or its lowest isn't counted. A state isn't counted if a carrier has over 30% of its weight spread on the far half of the atoms, so shallow, hydrogen-like levels are missing, and such a donor or acceptor shows as charged across the gap. Nor is one in which the host breaks down at an extreme charge, by joining its anions with more holes than the parts bring or by further atoms leaving their sites, though most that have a milder charge's shape do count, as do most pairs with v_O at +2. Such states weren't searched in full. A state's energy is its cell's less the perfect cell's, with its electrons exchanged at the valence band's top and no reservoir for its atoms. Its nearest atoms are in Å from its middle. An atom's moment is the spin in its share of the cell, which can be a neighbour's dangling bond's. A small v is a vacancy.", "notes_with_values_in_HSE06_unless_they_name_another_method": ["Some of these results are doubtful; see the notes after them."], "band_gap_eV": {"HSE06": 3.14, "r2SCAN": 2.6}, "binding_energies": {"at_fixed_charge": [{"reaction": "Ga_Si(0) + Ga_Si(0) → Ga_Si–Ga_Si(0)", "binding_eV": {"HSE06": 0.22, "r2SCAN": 0.14}}, {"reaction": "Ga_Si(-1) + Ga_Si(0) → Ga_Si–Ga_Si(-1)", "binding_eV": {"HSE06": 0.18, "r2SCAN": 0.08}}, {"reaction": "Ga_Si(-1) + Ga_Si(-1) → Ga_Si–Ga_Si(-2)", "binding_eV": {"HSE06": -0.56, "r2SCAN": -0.55, "r2SCAN_in_the_large_cell": -0.54}}], "by_fermi_level_in_HSE06": [{"fermi_level": "the valence band's top", "reaction": "Ga_Si(0) + Ga_Si(0) → Ga_Si–Ga_Si(0)", "binding_eV": {"HSE06": 0.22}}, {"fermi_level": "mid-gap", "reaction": "Ga_Si(-1) + Ga_Si(-1) → Ga_Si–Ga_Si(-2)", "binding_eV": {"HSE06": -0.56}}, {"fermi_level": "the conduction band's bottom", "reaction": "Ga_Si(-1) + Ga_Si(-1) → Ga_Si–Ga_Si(-2)", "binding_eV": {"HSE06": -0.56}}], "between_neutral_defects_in_HSE06": {"binding_eV": {"HSE06": 0.22}, "with_their_carriers_in_the_crystal": []}}, "stable_charges_in_HSE06": [0, -1, -2], "charge_transition_levels": [{"transition": "(0/-1)", "above_valence_band_eV": {"HSE06": 0.26, "r2SCAN": 0.18, "r2SCAN_in_the_large_cell": 0.24}, "below_conduction_band_in_HSE06_eV": 2.88}, {"transition": "(-1/-2)", "above_valence_band_eV": {"HSE06": 0.96, "r2SCAN": 0.74, "r2SCAN_in_the_large_cell": 0.73}, "below_conduction_band_in_HSE06_eV": 2.18}], "parts_alone": {"Ga_Si": {"stable_charges_in_HSE06": [0, -1], "charge_transition_levels": [{"transition": "(0/-1)", "above_valence_band_eV": {"HSE06": 0.23, "r2SCAN": 0.11}, "below_conduction_band_in_HSE06_eV": 2.91}]}}, "states": [{"method": "HSE06, with r²SCAN's change to the finer mesh in its energy", "charge": 2, "stable_for_fermi_levels_eV": null, "net_spin_μB": 0, "structure": "One Ga lies on a 4-fold site of Si, with 4 C at 1.95 to 2.05 Å. One Ga lies on a 4-fold site of Si, with 4 C at 1.96 to 2.07 Å. Those two atoms are 3.04 Å apart.", "energy_eV": {"HSE06": -6287.777}, "of_which_Kumagai_Oba_correction_eV": 0.546}, {"method": "HSE06, with r²SCAN's change to the finer mesh in its energy", "charge": 1, "stable_for_fermi_levels_eV": null, "net_spin_μB": 1, "structure": "One Ga lies on a 4-fold site of Si, with 4 C at 1.96 to 2.06 Å. One Ga lies on a 4-fold site of Si, with 4 C at 1.96 to 2.06 Å. Those two atoms are 3.03 Å apart. Its largest moments, in μB, are 0.11 on C and 0.10 on C.", "energy_eV": {"HSE06": -6288.215}, "of_which_Kumagai_Oba_correction_eV": 0.149}, {"method": "HSE06, with r²SCAN's change to the finer mesh in its energy", "charge": 0, "stable_for_fermi_levels_eV": [0.0, 0.26], "net_spin_μB": 0, "structure": "One Ga lies on a 4-fold site of Si, with 4 C at 1.97 to 2.09 Å. One Ga lies on a 4-fold site of Si, with 4 C at 1.97 to 2.10 Å. Those two atoms are 3.04 Å apart.", "energy_eV": {"HSE06": -6288.333}, "of_which_Kumagai_Oba_correction_eV": 0, "nearest_atoms": ["Ga 1.52 0.01 0.00", "Ga -1.52 -0.01 0.00", "C 1.56 1.84 -0.71", "C 1.56 -0.05 1.97", "C -1.49 1.83 -0.71", "C -1.50 -0.05 1.96", "C 0.08 -1.11 -0.80", "C -3.11 -1.02 -0.73", "C 3.18 -1.02 -0.73"], "next_state_found": {"method": "HSE06, with r²SCAN's change to the finer mesh in its energy", "higher_by_eV": {"HSE06": 0.03}, "net_spin_μB": 2, "structure": "One Ga lies on a 4-fold site of Si, with 4 C at 1.97 to 2.03 Å. One Ga lies on a 4-fold site of Si, with 4 C at 1.97 to 2.03 Å. Those two atoms are 3.07 Å apart. Its largest moments, in μB, are 0.41 on C, 0.20 on C, 0.18 on C, 0.11 on C and 0.10 on C."}}, {"method": "HSE06, with r²SCAN's change to the finer mesh in its energy", "charge": -1, "stable_for_fermi_levels_eV": [0.26, 0.96], "net_spin_μB": 1, "structure": "One Ga lies on a 4-fold site of Si, with 4 C at 1.98 to 2.03 Å. One Ga lies on a 4-fold site of Si, with 4 C at 1.98 to 2.03 Å. Those two atoms are 3.05 Å apart. Its largest moments, in μB, are 0.36 on C, 0.14 on C and 0.12 on C.", "energy_eV": {"HSE06": -6288.07}, "of_which_Kumagai_Oba_correction_eV": 0.121, "nearest_atoms": ["Ga 0.77 1.32 0.00", "Ga -0.77 -1.32 0.00", "C 2.37 0.41 -0.70", "C 0.84 -2.24 -0.70", "C -0.79 -1.30 1.98", "C 0.74 1.35 1.98", "C -0.92 0.55 -0.77", "C -2.43 -2.23 -0.70", "C 0.72 3.23 -0.71"], "next_state_found": {"method": "HSE06, with r²SCAN's change to the finer mesh in its energy", "higher_by_eV": {"HSE06": 0.1}, "net_spin_μB": 1, "structure": "One Ga lies on a 4-fold site of Si, with 4 C at 1.98 to 2.02 Å. One Ga lies on a 4-fold site of Si, with 4 C at 1.98 to 2.03 Å. Those two atoms are 3.05 Å apart. Its largest moments, in μB, are 0.36 on C, 0.14 on C and 0.12 on C."}}, {"method": "HSE06, with r²SCAN's change to the finer mesh in its energy", "charge": -2, "stable_for_fermi_levels_eV": [0.96, 3.14], "net_spin_μB": 0, "structure": "One Ga lies on a 4-fold site of Si, with 4 C at 1.96 to 2.01 Å. One Ga lies on a 4-fold site of Si, with 4 C at 1.96 to 2.01 Å. Those two atoms are 3.08 Å apart.", "energy_eV": {"HSE06": -6287.105}, "of_which_Kumagai_Oba_correction_eV": 0.554, "nearest_atoms": ["Ga 0.77 1.34 0.00", "Ga -0.77 -1.34 0.00", "C -0.85 0.49 -0.70", "C 0.78 3.22 -0.67", "C 2.41 0.39 -0.66", "C 0.87 -2.27 -0.66", "C -2.40 -2.29 -0.66", "C -0.76 -1.33 2.01", "C 0.78 1.33 2.01"], "next_state_found": {"method": "HSE06, with r²SCAN's change to the finer mesh in its energy", "higher_by_eV": {"HSE06": 0.05}, "net_spin_μB": 0, "structure": "One Ga lies on a 4-fold site of Si, with 4 C at 1.96 to 2.01 Å. One Ga lies on a 4-fold site of Si, with 4 C at 1.97 to 2.01 Å. Those two atoms are 3.09 Å apart."}}], "search": {"charges_tried": [-4, -3, -2, -1, 0, 1, 2, 3, 4], "r2SCAN_relaxations_in_the_small_cell": 351, "r2SCAN_relaxations_in_the_main_cell": 27, "HSE06_relaxations": 18}, "host_crystal": {"lattice": "relaxed in r²SCAN", "primitive_cell_Å": ["3.0775 0.0000 0.0000", "-1.5388 2.6652 0.0000", "0.0000 0.0000 10.0765"], "atoms_Å": ["Si 0.0000 0.0000 10.0762", "Si 0.0000 0.0000 5.0380", "Si 0.0000 1.7768 2.5194", "Si 1.5388 0.8884 7.5577", "C 0.0000 0.0000 1.8885", "C 0.0000 0.0000 6.9268", "C 0.0000 1.7768 4.4143", "C 1.5388 0.8884 9.4526"], "static_permittivity_in_r2SCAN_xx_yy_zz": [9.7, 9.7, 10.4], "supercells": {"small": {"atoms": 96, "nearest_image_Å": 10.7}, "main": {"atoms": 160, "nearest_image_Å": 12.3, "matrix": [[0, 4, 0], [2, -1, -1], [-5, -2, 0]], "k_point": [0.188, 0.145, 0.25]}, "large": {"atoms": 320, "nearest_image_Å": 15.9}}}, "notes_on_the_results": {"notes_with_values_in_HSE06_unless_they_name_another_method": ["Ga_Si–Ga_Si(0) has another spin within 0.1 eV, so its spin is undecided."]}, "run_times": ["search of many r²SCAN relaxations, four at a time, in the small cell, 11 runs (96 atoms): 361 to 876 s each on 16 vCPUs (AMD EPYC).", "r²SCAN relaxation, in the main cell, 28 runs: 28 to 87 s each on 8 vCPUs (AMD EPYC, Intel Xeon).", "HSE06 band edges, in the primitive cell (8 atoms): 8 s on 32 vCPUs (AMD EPYC).", "r²SCAN band edges, in the primitive cell, 2 runs (8 atoms): 6 to 10 s each on 32 vCPUs (AMD EPYC).", "HSE06 relaxation, in the main cell, 19 runs: 5 to 12 s each on one H100.", "r²SCAN single point, in the main cell on 2×2×2 k-points, 35 runs: 34 to 99 s each on 16 vCPUs (AMD EPYC, Intel Xeon).", "r²SCAN single point, in the main cell, 17 runs: 19 to 58 s each on 8 vCPUs (AMD EPYC, Intel Xeon).", "r²SCAN relaxation, in the large cell: 31 s on 32 vCPUs (AMD EPYC).", "r²SCAN relaxation, in the large cell, 4 runs: 4 to 7 s each on one H100."]}